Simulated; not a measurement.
{"formula": "NiIr3Ga3", "space_group": "Cmmm", "property": "plasma frequency and Fermi velocity", "method": {"name": "r²SCAN", "program": "The DFT code and BoltzTraP2 26.3.1", "known_error": "In our tests on 28 metals, its plasma frequencies missed the measured ones by 13% in the median and were mostly too high, most of all in the magnets Fe and FeSn, at 1.7 and 2.6 times the measured."}, "notes": ["BoltzTraP2 interpolated the bands from 1136 irreducible k-points. The sums over the Fermi surface are at 300 K, without spin–orbit coupling. The plasma frequency is Drude's, unscreened. All electrons are taken to have one mean free path λ, which isn't calculated. Correlations that make electrons heavier are left out.", "These are the figures of the magnetic order that is given, and can change much with that order.", "The remaining notes are on the crystal's structure and ground state.", "r²SCAN can give a metal moments that are too large, or that the real one lacks, and can choose the wrong order."], "values": {"plasma_frequency_eV": 3.78, "rms_fermi_velocity_1e5_m_per_s": 4.13, "resistivity_times_mean_free_path_1e-16_ohm_m2": 17.3, "lowest_plasma_frequency_eV": 3.48, "highest_plasma_frequency_eV": 4.3, "resistivity_times_mean_free_path_along_best_axis_1e-16_ohm_m2": 14.2, "resistivity_times_mean_free_path_along_worst_axis_1e-16_ohm_m2": 19.5, "spin_polarisation_of_current_percent": 51}, "structure": {"cell": {"a": 8.345, "b": 8.415, "c": 5.776}, "sites": [["Ni", "4g", 0.2837, 0, 0], ["Ir", "4k", 0, 0, 0.2344], ["Ir", "8m", 0.25, 0.25, 0.2485], ["Ga", "4h", 0.2512, 0, 0.5], ["Ga", "4i", 0, 0.2887, 0], ["Ga", "4j", 0, 0.2465, 0.5]], "relaxed_in": "r²SCAN", "starting_structure": "a calculated one from the Alexandria database"}, "ground_state": {"method": "r²SCAN", "program": "dft", "energy_above_hull_meV_per_atom": 81, "magnetic_order": "ferromagnetic"}, "notes_on_the_results": {"notes": ["The plasma frequency is 4.30 eV along c, 3.50 along b and 3.48 along a, with a root mean square of 3.78.", "The resistivity times λ is 14.2 × 10⁻¹⁶ Ω m² along c, 19.4 along b and 19.5 along a, with a harmonic mean of 17.3.", "The mean plasma frequency is 3.29 eV for the majority spin and 1.87 eV for the minority spin, which add in squares. In these sums the two spins have 0.15 and 0.31 states per eV and atom, with root-mean-square velocities of 6.29 and 2.49 × 10⁵ m/s. With one relaxation time, the current's spin polarisation is 51%, in favour of the majority spin."]}, "run_times": {"this_property": ["r²SCAN single point with band energies, 9 runs (14 atoms, 480 k-points, spin-polarised): from 46 s (bands at 172 k-points) to 3.5 min (bands at 379 k-points) on 16 vCPUs (Intel Xeon), summing to 16 min.", "BoltzTraP2, band interpolation and Boltzmann transport, 4 runs (14 atoms, 11 bands): from 5 s (75 irreducible k-points) to 16 s (1,136 irreducible k-points) on 4 vCPUs (AMD EPYC), summing to 33 s.", "Together these used 4.3 vCPU-hours."]}}